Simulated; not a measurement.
{"material": "amorphous Ge₂₄Te₅₇Se₁₉", "family": "selector and phase-change alloys", "design": {"base": "Te", "second": "Ge", "second_percent": 24, "third": "Se", "third_percent": 19, "fourth": null, "fourth_percent": 0}, "nominal_atomic_percent": {"Ge": 24.0, "Se": 19.0, "Te": 57.0}, "method": "One cell of this glass, which learned potentials quenched from the melt and DFT then relaxed. One cell's values scatter about the glass's. The melts were cooled under a load, which was chosen to bring six trial glasses near their measured densities. So fast a quench leaves more disorder than a real glass has, and the composition may really crystallise or unmix. VASP then calculated the cells in r²SCAN+rVV10 at one k-point, without spin. A cell counts as relaxed if no force is over 0.15 eV/Å. A learned potential proposes how the ions follow a strain or a field, and directions in which it slides are pinned. That can leave one cell's modulus a fifth too high. The moduli are Voigt's averages, an upper bound. Neighbours are counted within 0.4 Å of the sum of their covalent radii but not across four-membered rings, and their means are over the atoms. The mean bond length averages each kind of bond's median. The formation energy is from the elements' crystals and molecules, whose runs had their own cutoff and k-meshes, with no correction. The electrons' responses are plain r²SCAN's. The spectrum is of independent electrons on a finer mesh, with the empty bands raised by HSE06's shift. Tauc's line is fitted where α is 100,000 to 400,000 per cm. The index is at 1550 nm, from that spectrum alone. The index leaves out the defects' absorption, below the Tauc gap or under 0.25 eV in r²SCAN. A nearly gapless cell's index can be a fifth from the others'.", "check_against_measurements": {"summary": "Against measurements on chalcogenide films and glasses, this method's mean error, and its root-mean-square error in a change, were: density 3% low and 4% (32 cases, and 1 with no value); Young's modulus 14% low and 20% (32 cases); index 7% high and 11% (18 cases); dielectric constant κ 4% high and 24% (8 cases, and 2 with no value); Tauc gap 22% low and 29% (27 cases). Over amorphous materials of all sorts, they were 1% high and 2% for 50 bond lengths, and 1% high and 13% for 53 coordination numbers. Between like materials the Tauc gap did no better than predicting no change. There were too few cases to judge dielectric constant κ. No formation energy or thermal conductivity was compared.", "properties": {"density": {"bar": "met", "least_change_taken_as_resolved": "10%"}, "Young's modulus": {"bar": "missed, with an error in a change of 20%, against a bar of 13% and 44% for predicting no change", "least_change_taken_as_resolved": "22%"}, "refractive index": {"bar": "missed, with an error in a change of 11%, against a bar of 3.5% and 22% for predicting no change", "least_change_taken_as_resolved": "13%"}, "mean bond length": {"bar": "missed, with an error in a change of 2.7% among films, against a bar of 2% and 22% for predicting no change", "least_change_taken_as_resolved": "4%"}, "mean coordination number": {"bar": "missed, with an error in a change of 13% (15% among films), against a bar of 10% and 69% for predicting no change", "least_change_taken_as_resolved": "17%"}}, "failed": {"Tauc gap, between like materials": "an error in a change of 29%, against a bar of 9% and 24% for predicting no change"}}, "atoms_in_the_cell": {"Ge": 24, "Se": 19, "Te": 57}, "density_g_per_cm3": 5.168, "youngs_modulus_gpa": 18.835, "mean_coordination": 2.5, "mean_bond_length_angstrom": 2.6, "formation_energy_ev_per_atom": -0.004, "refractive_index": 3.68, "tauc_gap_ev": 0.896, "bulk_modulus_gpa": 15.057, "shear_modulus_gpa": 7.292, "hse06_gap_between_levels_at_gamma_ev": 0.832, "failures": ["It gave no response to a field. The electrons didn't reach self-consistency."], "structure_from_the_learned_potential": {"cubic_cell_side_angstrom": 14.986, "positions_angstrom": {"Ge": [[11.671, 10.637, 11.765], [2.561, 11.38, 8.346], [7.554, 2.411, 6.639], [9.446, 7.018, 1.64], [10.037, 5.593, 4.753], [7.052, 0.487, 13.532], [5.451, 8.689, 7.557], [10.634, 11.429, 8.743], [7.471, 6.822, 13.572], [0.908, 3.025, 1.948], [8.655, 11.799, 12.604], [0.319, 6.156, 9.39], [3.809, 13.749, 14.302], [13.202, 14.25, 5.01], [5.772, 5.6, 1.963], [6.91, 13.466, 12.097], [8.678, 9.766, 6.202], [3.253, 14.515, 10.903], [5.587, 11.957, 6.109], [11.784, 1.921, 6.395], [1.907, 6.082, 0.705], [3.664, 7.927, 10.099], [13.421, 5.139, 7.184], [6.298, 1.634, 9.953]], "Se": [[12.998, 6.683, 8.982], [0.841, 5.238, 7.26], [4.196, 6.729, 8.091], [12.662, 3.131, 8.203], [10.124, 4.901, 2.343], [12.87, 10.992, 9.783], [4.879, 12.34, 12.633], [7.66, 11.641, 7.305], [13.264, 1.595, 4.544], [10.776, 9.435, 7.249], [7.102, 0.194, 6.39], [2.37, 3.815, 0.204], [7.901, 3.122, 8.917], [9.736, 7.023, 14.245], [2.279, 0.157, 13.119], [5.997, 2.194, 12.235], [4.329, 9.936, 5.85], [1.43, 12.806, 10.308], [7.483, 7.781, 6.775]], "Te": [[4.966, 11.043, 2.212], [12.951, 9.041, 13.401], [6.278, 4.73, 14.585], [8.974, 10.433, 3.634], [1.4, 8.062, 4.974], [14.749, 9.501, 6.741], [4.251, 2.675, 8.75], [14.528, 12.482, 3.616], [10.652, 13.642, 4.967], [11.022, 8.728, 2.86], [14.498, 6.55, 1.713], [7.191, 14.178, 9.613], [12.744, 5.504, 4.779], [14.149, 1.969, 13.43], [14.385, 5.844, 12.937], [6.189, 12.978, 3.766], [9.689, 2.857, 5.126], [7.195, 7.59, 2.794], [12.934, 10.72, 5.145], [12.927, 0.054, 0.537], [10.908, 0.624, 11.144], [13.991, 13.924, 7.488], [13.49, 3.77, 1.408], [9.38, 1.263, 14.434], [13.608, 0.579, 11.045], [0.981, 0.428, 1.98], [4.145, 13.576, 7.692], [1.771, 7.561, 13.48], [3.671, 7.174, 2.25], [7.427, 6.136, 11.056], [9.207, 0.372, 2.023], [6.11, 9.073, 13.84], [9.276, 9.902, 10.835], [10.981, 12.899, 12.937], [11.019, 14.687, 7.628], [5.823, 3.292, 3.19], [2.153, 1.897, 5.563], [1.685, 13.027, 6.295], [1.537, 11.233, 12.336], [5.936, 4.281, 5.734], [10.107, 6.38, 10.453], [0.659, 4.24, 11.118], [4.081, 6.514, 12.271], [14.85, 12.977, 14.034], [1.132, 8.56, 10.057], [0.706, 9.219, 2.6], [8.126, 10.644, 14.851], [12.0, 3.866, 13.452], [10.994, 13.239, 1.829], [5.573, 0.15, 0.636], [1.691, 4.203, 4.154], [5.328, 9.929, 9.86], [13.471, 10.893, 0.358], [10.439, 3.55, 11.17], [3.311, 0.45, 3.587], [1.883, 1.428, 9.431], [2.688, 12.122, 1.08]]}}, "structure_relaxed_by_dft": {"cubic_cell_side_angstrom": 15.006, "positions_angstrom": {"Ge": [[11.707, 10.532, 11.764], [2.417, 11.351, 8.239], [7.513, 2.704, 6.664], [9.535, 7.191, 1.559], [10.18, 5.989, 4.626], [6.928, 0.602, 13.523], [5.686, 8.497, 7.535], [11.019, 11.692, 8.639], [7.498, 6.872, 13.574], [1.08, 3.064, 2.024], [8.664, 11.826, 12.732], [0.328, 5.912, 9.515], [3.779, 13.707, 14.257], [12.814, 14.309, 5.079], [5.871, 5.772, 1.978], [6.933, 13.534, 12.182], [8.944, 9.612, 6.353], [3.222, 14.493, 10.829], [5.798, 11.7, 6.02], [11.367, 2.136, 6.265], [2.027, 6.185, 0.795], [3.758, 7.791, 10.012], [13.337, 5.124, 7.268], [6.217, 1.641, 9.859]], "Se": [[13.071, 6.619, 9.148], [0.734, 4.936, 7.389], [4.409, 6.549, 8.065], [12.193, 3.232, 8.173], [10.303, 5.096, 2.264], [13.052, 11.044, 9.933], [4.887, 12.352, 12.584], [7.799, 11.487, 7.328], [13.026, 1.639, 4.632], [11.008, 9.43, 7.472], [7.458, 0.389, 6.41], [2.494, 3.923, 0.273], [7.876, 3.202, 8.967], [9.773, 7.164, 14.18], [2.228, 0.063, 13.049], [5.739, 2.182, 12.132], [4.671, 9.636, 5.688], [1.343, 12.82, 10.171], [7.794, 7.596, 6.944]], "Te": [[4.877, 10.986, 2.116], [13.045, 9.072, 13.497], [6.317, 4.8, 14.634], [9.214, 10.359, 3.812], [1.384, 8.065, 5.13], [14.746, 9.622, 6.856], [4.164, 2.11, 8.24], [14.445, 12.769, 3.765], [10.263, 13.792, 4.624], [11.229, 8.804, 2.78], [14.633, 6.754, 1.732], [7.294, 14.224, 9.716], [12.852, 5.614, 4.827], [13.996, 2.128, 13.833], [14.484, 5.898, 13.086], [6.237, 12.807, 3.684], [9.44, 3.288, 4.953], [7.292, 7.827, 2.729], [13.011, 10.747, 5.094], [12.964, 0.082, 0.463], [11.133, 14.755, 11.147], [12.96, 13.957, 7.668], [13.634, 3.728, 1.569], [9.204, 1.585, 14.355], [13.643, 0.742, 11.263], [1.295, 0.463, 1.93], [4.386, 13.307, 7.594], [1.916, 7.567, 13.486], [3.696, 7.205, 2.493], [7.406, 6.057, 11.113], [9.296, 0.693, 1.926], [6.147, 9.115, 13.804], [9.249, 10.069, 10.87], [11.132, 12.774, 13.208], [10.226, 0.021, 7.397], [6.139, 3.426, 3.061], [1.822, 1.649, 5.591], [2.016, 12.973, 6.141], [1.434, 11.192, 12.175], [5.457, 3.996, 5.658], [10.105, 6.165, 10.475], [0.715, 4.108, 11.353], [4.119, 6.389, 12.203], [14.924, 13.016, 13.899], [1.213, 8.36, 9.912], [0.746, 9.225, 2.741], [8.073, 10.695, 14.984], [11.921, 4.139, 13.712], [10.707, 13.273, 1.816], [5.483, 0.126, 0.6], [1.851, 4.096, 4.301], [5.427, 9.785, 9.791], [13.328, 11.096, 0.334], [10.757, 3.618, 11.251], [3.433, 0.49, 3.705], [1.805, 1.467, 9.553], [2.595, 12.099, 1.013]]}}, "run_times": ["melt and quench on a learned NEP in LAMMPS, and an anneal on PET-MAD-S 1.6, 6 runs (100 atoms): 920 to 1,927 s each on 4 vCPUs (AMD EPYC).", "r²SCAN+rVV10 relaxation in VASP, 6 runs (100 atoms): 928 to 2,955 s each on 16 vCPUs (AMD EPYC).", "r²SCAN response to a field in VASP, 2 runs (100 atoms): 3,159 to 3,818 s each on 16 vCPUs (AMD EPYC).", "r²SCAN+rVV10 force constants in VASP, 2 runs (100 atoms): 818 to 835 s each on 16 vCPUs (AMD EPYC).", "r²SCAN+rVV10 elastic constants in VASP, 6 runs (100 atoms): 864 to 2,041 s each on 16 vCPUs (AMD EPYC, Intel Xeon).", "HSE06 levels in VASP, 4 runs (100 atoms): 166 to 296 s each on 16 vCPUs (AMD EPYC, Intel Xeon).", "r²SCAN optical spectrum in VASP, 4 runs (100 atoms): 679 to 925 s each on 16 vCPUs (AMD EPYC).", "r²SCAN response to a field in VASP, with no result, 2 runs: 98 to 11,288 s each on 16 vCPUs (AMD EPYC, Intel Xeon)."]}